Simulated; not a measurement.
{"formula": "Mn5Si3", "space_group": "P6_3/mcm", "property": "core-level shift in X-ray photoemission", "of": {"line": "Si 2p", "reference": "silicon, in space group 227"}, "method": {"name": "r²SCAN without spin–orbit coupling, with a core electron lifted to the Fermi level on one atom in a supercell of 96 atoms, and the valence electrons relaxed (ΔSCF). Our own script subtracts the reference crystal's result", "program": "VASP 6.6.1, with our DFT code and pydefect 0.10.1 for a charged supercell's images", "known_error": "Our only tests on magnets were ten lines of Fe, Co, Ni, NiO, Co₃Sn₂S₂, CuBi₂O₄ and VN (to which r²SCAN gives moments), of which divalent Cu's lay 1.5 eV below the measured one, and the others from 0.7 below to 0.4 above, while in ionic oxides without moments most lines were about 1 eV too high."}, "notes": ["The reference is counted from its valence band's top, so the shift is higher than it would be from its Fermi level, by up to its gap. The reference's hole is corrected for its periodic images, and that is subtracted with it.", "A positive shift is a higher binding energy than the reference's. The initial-state part is from the level's depth in the ground state, and the screening part is positive where the hole is screened less well than in the reference. Satellites, vibrations and surfaces are left out.", "The level's depth is from the crystal's own cell, and the screening part from two runs of the supercell with the same settings, with the hole and without. There the hole's atom is a species of its own, and the others may have softer PAW files.", "The reference was calculated at its measured structure.", "The remaining notes are on the crystal's structure and ground state.", "r²SCAN can give a metal moments that are too large, or that the real one lacks, and can choose the wrong order.", "r²SCAN's large moments on Mn made several metals' volumes over 5% too large in our tests."], "structure": {"cell": {"a": 6.961, "c": 4.822}, "sites": [["Mn", "4d", "1/3", "2/3", 0], ["Mn", "6g", 0.2429, 0, 0.25], ["Si", "6g", 0.5999, 0, 0.25]], "relaxed_in": "r²SCAN", "starting_structure": "a measured one from the Crystallography Open Database"}, "values": {"binding_energy_from_the_fermi_level_eV": 98.95, "binding_energy_shift_eV": 0.16, "initial_state_part_eV": 0.38, "screening_part_eV": -0.22, "counted_from": "the Fermi level", "reference_counted_from": "the valence band's top"}, "ground_state": {"method": "r²SCAN", "program": "our DFT code", "energy_above_hull_meV_per_atom": 0, "magnetic_order": "ferromagnetic"}, "notes_on_the_results": {"notes": ["The spins were started in the crystal's ferromagnetic order. The reference, silicon, is calculated with no moments allowed, so any shift includes what the moments themselves do."]}, "run_times": {"this_property": ["Our DFT code, r²SCAN DFPT permittivity and Born charges with their ground state (2 atoms, 9×9×9 k-mesh, further k-points of its own for the field's response): 3 s on 4 vCPUs (AMD EPYC).", "pydefect, image-charge correction: 2 s on 4 vCPUs (AMD EPYC).", "Its runs, timed or not, include those on its reference."]}}